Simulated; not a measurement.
{"series": "A metal's adatom takes a ligand from the terrace and desorbs (the metal and its face: Nb on Nb(110); the element that it takes: F; the atoms of that element that it already has: 0; its other ligands, which are O atoms: 1)", "what_changes": "the atoms of that element on the cell's terrace", "about": "These values are gathered from the members' own records, and the series may have further members that aren't given here. A pair of members is compared in the methods that have both. The methods disagree on it if two put it in opposite orders, each by more than any stated margin, and it's otherwise too close to tell if one is within that margin. Signs are counted likewise. A percentage is null where the mean size is within the margin. Agreement between methods doesn't show that they're right.", "quantities": [{"quantity": "the barrier to the ligand's uptake, from the lowest earlier minimum, in eV", "methods_and_checks": ["Plane-wave PAW DFT on slabs in the DFT code, with no zero-point terms. A learned potential proposed the structures, r²SCAN+rVV10 converged them, and any other method is a single point on those. This sort of step hasn't been checked against measurements. In a related check of 14 measured bonds of H, O, Cl and I atoms to metals, r²SCAN+rVV10 overbound by a mean 12% (28% in the four with a halogen), where RPBE erred by 5%. RPBE has no dispersion term, so can put a state that dispersion binds, as it does a large adsorbed molecule, far too high. The methods' agreement is therefore also counted without it. Each member's path starts from just one arrangement. So a difference of several tenths of an eV, or as much as a barrier itself, may only reflect the side from which the ligand comes, or a missed path."], "members": [{"member": "1", "note": "Its own record lists a doubt. It counts from a form of the surface 0.12 eV below the prepared one.", "r²SCAN+rVV10": 0.46, "rev-vdW-DF2": 0.36, "RPBE": 0.31}, {"member": "4", "note": "Its own record lists a doubt. It counts from a form of the surface 0.29 eV below the prepared one.", "r²SCAN+rVV10": 0.47, "rev-vdW-DF2": 0.37, "RPBE": 0.31}, {"member": "9", "note": "Its own record lists a doubt. It counts from a form of the surface 0.32 eV below the prepared one.", "r²SCAN+rVV10": 0.4, "rev-vdW-DF2": 0.31, "RPBE": 0.22}], "agreement": {"margin": 0.03, "all methods but RPBE": {"on_each_member's_sign": {"agree": 3, "disagree": 0}, "on_each_pair's_order": {"agree": 2, "disagree": 0, "too_close_to_tell": 1}}, "all methods": {"on_each_member's_sign": {"agree": 3, "disagree": 0}, "on_each_pair's_order": {"agree": 2, "disagree": 0, "too_close_to_tell": 1}}, "rev-vdW-DF2 against r²SCAN+rVV10": {"on_each_member's_sign": {"agree": 3, "disagree": 0}, "on_each_pair's_order": {"agree": 2, "disagree": 0, "too_close_to_tell": 1}, "mean_difference": -0.0967, "mean_absolute_difference_as_percent_of_the_mean_size": 21.8, "mean_absolute_difference_in_changes_between_members_as_percent_of_their_mean_size": 14.3}, "RPBE against r²SCAN+rVV10": {"on_each_member's_sign": {"agree": 3, "disagree": 0}, "on_each_pair's_order": {"agree": 2, "disagree": 0, "too_close_to_tell": 1}, "mean_difference": -0.163, "mean_absolute_difference_as_percent_of_the_mean_size": 36.8, "mean_absolute_difference_in_changes_between_members_as_percent_of_their_mean_size": 42.9}}}, {"quantity": "the reaction energy of the ligand's uptake, to the lowest adsorbed product found, in eV", "methods_and_checks": ["Plane-wave PAW DFT on slabs in the DFT code, with no zero-point terms. A learned potential proposed the structures, r²SCAN+rVV10 converged them, and any other method is a single point on those. This sort of step hasn't been checked against measurements. In a related check of 14 measured bonds of H, O, Cl and I atoms to metals, r²SCAN+rVV10 overbound by a mean 12% (28% in the four with a halogen), where RPBE erred by 5%. RPBE has no dispersion term, so can put a state that dispersion binds, as it does a large adsorbed molecule, far too high. The methods' agreement is therefore also counted without it."], "members": [{"member": "1", "note": "Its own record lists a doubt. It counts from a form of the surface 0.12 eV below the prepared one.", "r²SCAN+rVV10": -0.02, "rev-vdW-DF2": -0.15, "RPBE": -0.22}, {"member": "4", "note": "Its own record lists a doubt. It counts from a form of the surface 0.29 eV below the prepared one.", "r²SCAN+rVV10": 0.03, "rev-vdW-DF2": -0.08, "RPBE": -0.15}, {"member": "9", "note": "Its own record lists a doubt. It counts from a form of the surface 0.32 eV below the prepared one.", "r²SCAN+rVV10": 0.01, "rev-vdW-DF2": -0.1, "RPBE": -0.2}], "agreement": {"margin": 0.03, "all methods but RPBE": {"on_each_member's_sign": {"agree": 0, "disagree": 0, "too_close_to_tell": 3}, "on_each_pair's_order": {"agree": 1, "disagree": 0, "too_close_to_tell": 2}}, "all methods": {"on_each_member's_sign": {"agree": 0, "disagree": 0, "too_close_to_tell": 3}, "on_each_pair's_order": {"agree": 1, "disagree": 0, "too_close_to_tell": 2}}, "rev-vdW-DF2 against r²SCAN+rVV10": {"on_each_member's_sign": {"agree": 0, "disagree": 0, "too_close_to_tell": 3}, "on_each_pair's_order": {"agree": 1, "disagree": 0, "too_close_to_tell": 2}, "mean_difference": -0.117, "mean_absolute_difference_as_percent_of_the_mean_size": null, "mean_absolute_difference_in_changes_between_members_as_percent_of_their_mean_size": 40.0}, "RPBE against r²SCAN+rVV10": {"on_each_member's_sign": {"agree": 0, "disagree": 0, "too_close_to_tell": 3}, "on_each_pair's_order": {"agree": 1, "disagree": 0, "too_close_to_tell": 2}, "mean_difference": -0.197, "mean_absolute_difference_as_percent_of_the_mean_size": null, "mean_absolute_difference_in_changes_between_members_as_percent_of_their_mean_size": 60.0}}}, {"quantity": "the desorption energy of the lowest adsorbed product found, in eV", "methods_and_checks": ["Plane-wave PAW DFT on slabs in the DFT code, with no zero-point terms. A learned potential proposed the structures, r²SCAN+rVV10 converged them, and any other method is a single point on those. This sort of step hasn't been checked against measurements. In a related check of 14 measured bonds of H, O, Cl and I atoms to metals, r²SCAN+rVV10 overbound by a mean 12% (28% in the four with a halogen), where RPBE erred by 5%. RPBE has no dispersion term, so can put a state that dispersion binds, as it does a large adsorbed molecule, far too high. The methods' agreement is therefore also counted without it."], "members": [{"member": "1", "note": "Its own record lists a doubt.", "r²SCAN+rVV10": 5.59, "rev-vdW-DF2": 5.32, "RPBE": 4.07}, {"member": "4", "note": "Its own record lists a doubt.", "r²SCAN+rVV10": 5.53, "rev-vdW-DF2": 5.23, "RPBE": 3.91}, {"member": "9", "note": "Its own record lists a doubt.", "r²SCAN+rVV10": 4.99, "rev-vdW-DF2": 4.75, "RPBE": 3.42}], "agreement": {"margin": 0.03, "all methods but RPBE": {"on_each_member's_sign": {"agree": 3, "disagree": 0}, "on_each_pair's_order": {"agree": 3, "disagree": 0}}, "all methods": {"on_each_member's_sign": {"agree": 3, "disagree": 0}, "on_each_pair's_order": {"agree": 3, "disagree": 0}}, "rev-vdW-DF2 against r²SCAN+rVV10": {"on_each_member's_sign": {"agree": 3, "disagree": 0}, "on_each_pair's_order": {"agree": 3, "disagree": 0}, "mean_difference": -0.27, "mean_absolute_difference_as_percent_of_the_mean_size": 5.0, "mean_absolute_difference_in_changes_between_members_as_percent_of_their_mean_size": 10.0}, "RPBE against r²SCAN+rVV10": {"on_each_member's_sign": {"agree": 3, "disagree": 0}, "on_each_pair's_order": {"agree": 3, "disagree": 0}, "mean_difference": -1.57, "mean_absolute_difference_as_percent_of_the_mean_size": 29.2, "mean_absolute_difference_in_changes_between_members_as_percent_of_their_mean_size": 16.7}}}, {"quantity": "the reaction energy, to the product in the gas, in eV", "methods_and_checks": ["Plane-wave PAW DFT on slabs in the DFT code, with no zero-point terms. A learned potential proposed the structures, r²SCAN+rVV10 converged them, and any other method is a single point on those. This sort of step hasn't been checked against measurements. In a related check of 14 measured bonds of H, O, Cl and I atoms to metals, r²SCAN+rVV10 overbound by a mean 12% (28% in the four with a halogen), where RPBE erred by 5%. RPBE has no dispersion term, so can put a state that dispersion binds, as it does a large adsorbed molecule, far too high. The methods' agreement is therefore also counted without it."], "members": [{"member": "1", "note": "Its own record lists a doubt. It counts from a form of the surface 0.12 eV below the prepared one.", "r²SCAN+rVV10": 5.57, "rev-vdW-DF2": 5.18, "RPBE": 3.85}, {"member": "4", "note": "Its own record lists a doubt. It counts from a form of the surface 0.29 eV below the prepared one.", "r²SCAN+rVV10": 5.56, "rev-vdW-DF2": 5.15, "RPBE": 3.76}, {"member": "9", "note": "Its own record lists a doubt. It counts from a form of the surface 0.32 eV below the prepared one.", "r²SCAN+rVV10": 4.99, "rev-vdW-DF2": 4.65, "RPBE": 3.22}], "agreement": {"margin": 0.03, "all methods but RPBE": {"on_each_member's_sign": {"agree": 3, "disagree": 0}, "on_each_pair's_order": {"agree": 2, "disagree": 0, "too_close_to_tell": 1}}, "all methods": {"on_each_member's_sign": {"agree": 3, "disagree": 0}, "on_each_pair's_order": {"agree": 2, "disagree": 0, "too_close_to_tell": 1}}, "rev-vdW-DF2 against r²SCAN+rVV10": {"on_each_member's_sign": {"agree": 3, "disagree": 0}, "on_each_pair's_order": {"agree": 2, "disagree": 0, "too_close_to_tell": 1}, "mean_difference": -0.38, "mean_absolute_difference_as_percent_of_the_mean_size": 7.1, "mean_absolute_difference_in_changes_between_members_as_percent_of_their_mean_size": 12.1}, "RPBE against r²SCAN+rVV10": {"on_each_member's_sign": {"agree": 3, "disagree": 0}, "on_each_pair's_order": {"agree": 2, "disagree": 0, "too_close_to_tell": 1}, "mean_difference": -1.76, "mean_absolute_difference_as_percent_of_the_mean_size": 32.8, "mean_absolute_difference_in_changes_between_members_as_percent_of_their_mean_size": 13.8}}}]}